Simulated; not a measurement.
{"series": "Ions by the loss of CH3 from unsaturated hydrocarbons, in the gas", "what_changes": "the carbon skeleton", "about": "These values are gathered from the members' own records, and the series may have further members that aren't given here. A pair of members is compared in the methods that have both. The methods disagree on it if two put it in opposite orders, each by more than any stated margin, and it's otherwise too close to tell if one is within that margin. Signs are counted likewise. A percentage is null where the mean size is within the margin. Agreement between methods doesn't show that they're right.", "quantities": [{"quantity": "the threshold at 0 K of dissociative attachment, with the electron on what is lost, in eV", "methods_and_checks": ["A threshold is the least energy that an electron has to bring for the parts at rest, with no barrier or resonance calculated, and a negative one means that the step gives out energy. Single points in PySCF, in a triple-zeta basis with diffuse functions (quadruple zeta for CCSD(T)), on ωB97X-D3(BJ) structures, with a shared spin–orbit shift and, unless the value is vertical, zero-point energy. A member may never have been made. Each ion has the lowest form that any start reached. Other isomers weren't searched for, and may lie lower. Thresholds of attachment aren't checked against measurements."], "members": [{"member": "e⁻ + CH3C≡CH → C2H + CH3⁻", "ωB97M-V": 5.53, "PBE0-D3(BJ)": 5.56, "r²SCAN-D4": 5.32, "B2GP-PLYP-D3(BJ)": 5.53, "CCSD(T)": 5.33}, {"member": "e⁻ + C3H6 → C2H3 + CH3⁻", "ωB97M-V": 4.28, "PBE0-D3(BJ)": 4.31, "r²SCAN-D4": 4.08, "B2GP-PLYP-D3(BJ)": 4.29, "CCSD(T)": 4.22}, {"member": "e⁻ + MeC≡CMe → CH3CC + CH3⁻", "ωB97M-V": 5.48, "PBE0-D3(BJ)": 5.51, "r²SCAN-D4": 5.27, "B2GP-PLYP-D3(BJ)": 5.48, "CCSD(T)": 5.3}, {"member": "e⁻ + 1-C4H8 → allyl + CH3⁻", "ωB97M-V": 3.13, "PBE0-D3(BJ)": 3.12, "r²SCAN-D4": 2.86, "B2GP-PLYP-D3(BJ)": 3.14, "CCSD(T)": 3.11}, {"member": "e⁻ + Me2C=CH2 → CH3CCH2 + CH3⁻", "ωB97M-V": 4.18, "PBE0-D3(BJ)": 4.17, "r²SCAN-D4": 3.95, "B2GP-PLYP-D3(BJ)": 4.19, "CCSD(T)": 4.15}, {"member": "e⁻ + isoprene → CH2CHCCH2 + CH3⁻", "ωB97M-V": 3.77, "PBE0-D3(BJ)": 3.77, "r²SCAN-D4": 3.54, "B2GP-PLYP-D3(BJ)": 3.86, "CCSD(T)": 3.86}, {"member": "e⁻ + EtC≡CEt → CH3CH2CCCH2 + CH3⁻", "ωB97M-V": 3.21, "PBE0-D3(BJ)": 3.19, "r²SCAN-D4": 2.93, "B2GP-PLYP-D3(BJ)": 3.26, "CCSD(T)": 3.24}, {"member": "e⁻ + 1-C6H12 → CH2CHCH2CH2CH2 + CH3⁻", "ωB97M-V": 3.73, "PBE0-D3(BJ)": 3.75, "r²SCAN-D4": 3.52, "B2GP-PLYP-D3(BJ)": 3.72, "CCSD(T)": 3.71}, {"member": "e⁻ + α-terpinene → C9H13 (SMILES C[CH]C1=CC=C(C)CC1) + CH3⁻", "note": "In the reference determinant of B2GP-PLYP-D3(BJ), C9H13 (SMILES C[CH]C1=CC=C(C)CC1) is a mixture of spins (⟨S²⟩ is 0.94, against 0.75 for a pure doublet), which makes B2GP-PLYP-D3(BJ) less sure.", "ωB97M-V": 2.8, "PBE0-D3(BJ)": 2.72, "r²SCAN-D4": 2.48, "B2GP-PLYP-D3(BJ)": 2.88, "CCSD(T)": 2.84}], "agreement": {"margin": 0.05, "all methods": {"on_each_member's_sign": {"agree": 9, "disagree": 0}, "on_each_pair's_order": {"agree": 34, "disagree": 0, "too_close_to_tell": 2}}, "PBE0-D3(BJ) against ωB97M-V": {"on_each_member's_sign": {"agree": 9, "disagree": 0}, "on_each_pair's_order": {"agree": 34, "disagree": 0, "too_close_to_tell": 2}, "mean_difference": -0.00111, "mean_absolute_difference_as_percent_of_the_mean_size": 0.6, "mean_absolute_difference_in_changes_between_members_as_percent_of_their_mean_size": 3.4}, "r²SCAN-D4 against ωB97M-V": {"on_each_member's_sign": {"agree": 9, "disagree": 0}, "on_each_pair's_order": {"agree": 34, "disagree": 0, "too_close_to_tell": 2}, "mean_difference": -0.24, "mean_absolute_difference_as_percent_of_the_mean_size": 6.0, "mean_absolute_difference_in_changes_between_members_as_percent_of_their_mean_size": 4.0}, "B2GP-PLYP-D3(BJ) against ωB97M-V": {"on_each_member's_sign": {"agree": 9, "disagree": 0}, "on_each_pair's_order": {"agree": 34, "disagree": 0, "too_close_to_tell": 2}, "mean_difference": 0.0267, "mean_absolute_difference_as_percent_of_the_mean_size": 0.7, "mean_absolute_difference_in_changes_between_members_as_percent_of_their_mean_size": 3.6}, "CCSD(T) against ωB97M-V": {"on_each_member's_sign": {"agree": 9, "disagree": 0}, "on_each_pair's_order": {"agree": 34, "disagree": 0, "too_close_to_tell": 2}, "mean_difference": -0.0389, "mean_absolute_difference_as_percent_of_the_mean_size": 1.9, "mean_absolute_difference_in_changes_between_members_as_percent_of_their_mean_size": 9.8}}}, {"quantity": "the threshold at 0 K of dissociative ionisation, in eV"}, {"quantity": "the threshold at 0 K of dissociative attachment, with the electron on what remains, in eV", "methods_and_checks": ["A threshold is the least energy that an electron has to bring for the parts at rest, with no barrier or resonance calculated, and a negative one means that the step gives out energy. Single points in PySCF, in a triple-zeta basis with diffuse functions (quadruple zeta for CCSD(T)), on ωB97X-D3(BJ) structures, with a shared spin–orbit shift and, unless the value is vertical, zero-point energy. A member may never have been made. Each ion has the lowest form that any start reached. Other isomers weren't searched for, and may lie lower. Thresholds of attachment aren't checked against measurements."], "members": [{"member": "e⁻ + CH3C≡CH → C2H⁻ + CH3", "ωB97M-V": 2.43, "PBE0-D3(BJ)": 2.56, "r²SCAN-D4": 2.32, "B2GP-PLYP-D3(BJ)": 2.45, "CCSD(T)": 2.4}, {"member": "e⁻ + C3H6 → C2H3⁻ + CH3", "ωB97M-V": 3.63, "PBE0-D3(BJ)": 3.72, "r²SCAN-D4": 3.49, "B2GP-PLYP-D3(BJ)": 3.64, "CCSD(T)": 3.6}, {"member": "e⁻ + MeC≡CMe → CH3CC⁻ + CH3", "ωB97M-V": 2.64, "PBE0-D3(BJ)": 2.76, "r²SCAN-D4": 2.52, "B2GP-PLYP-D3(BJ)": 2.65, "CCSD(T)": 2.59}, {"member": "e⁻ + 1-C4H8 → allyl⁻ + CH3", "ωB97M-V": 2.69, "PBE0-D3(BJ)": 2.64, "r²SCAN-D4": 2.39, "B2GP-PLYP-D3(BJ)": 2.62, "CCSD(T)": 2.69}, {"member": "e⁻ + Me2C=CH2 → CH3CCH2⁻ + CH3", "ωB97M-V": 3.58, "PBE0-D3(BJ)": 3.64, "r²SCAN-D4": 3.39, "B2GP-PLYP-D3(BJ)": 3.57, "CCSD(T)": 3.54}, {"member": "e⁻ + isoprene → CH2CHCCH2⁻ + CH3", "ωB97M-V": 3.13, "PBE0-D3(BJ)": 3.15, "r²SCAN-D4": 2.9, "B2GP-PLYP-D3(BJ)": 3.11, "CCSD(T)": 3.16}, {"member": "e⁻ + EtC≡CEt → CH3CH2CCCH2⁻ + CH3", "ωB97M-V": 2.53, "PBE0-D3(BJ)": 2.49, "r²SCAN-D4": 2.19, "B2GP-PLYP-D3(BJ)": 2.51, "CCSD(T)": 2.54}, {"member": "e⁻ + 1-C6H12 → CH2CHCH2CH2CH2⁻ + CH3", "ωB97M-V": 3.68, "PBE0-D3(BJ)": 3.7, "r²SCAN-D4": 3.44, "B2GP-PLYP-D3(BJ)": 3.65, "CCSD(T)": 3.64}, {"member": "e⁻ + α-terpinene → C9H13⁻ (from the SMILES C[CH]C1=CC=C(C)CC1) + CH3", "ωB97M-V": 2.22, "PBE0-D3(BJ)": 2.08, "r²SCAN-D4": 1.8, "B2GP-PLYP-D3(BJ)": 2.1, "CCSD(T)": 2.21}], "agreement": {"margin": 0.05, "all methods": {"on_each_member's_sign": {"agree": 9, "disagree": 0}, "on_each_pair's_order": {"agree": 30, "disagree": 2, "too_close_to_tell": 4}}, "PBE0-D3(BJ) against ωB97M-V": {"on_each_member's_sign": {"agree": 9, "disagree": 0}, "on_each_pair's_order": {"agree": 32, "disagree": 1, "too_close_to_tell": 3}, "mean_difference": 0.0233, "mean_absolute_difference_as_percent_of_the_mean_size": 2.5, "mean_absolute_difference_in_changes_between_members_as_percent_of_their_mean_size": 15.7}, "r²SCAN-D4 against ωB97M-V": {"on_each_member's_sign": {"agree": 9, "disagree": 0}, "on_each_pair's_order": {"agree": 31, "disagree": 1, "too_close_to_tell": 4}, "mean_difference": -0.232, "mean_absolute_difference_as_percent_of_the_mean_size": 7.9, "mean_absolute_difference_in_changes_between_members_as_percent_of_their_mean_size": 18.9}, "B2GP-PLYP-D3(BJ) against ωB97M-V": {"on_each_member's_sign": {"agree": 9, "disagree": 0}, "on_each_pair's_order": {"agree": 33, "disagree": 0, "too_close_to_tell": 3}, "mean_difference": -0.0256, "mean_absolute_difference_as_percent_of_the_mean_size": 1.2, "mean_absolute_difference_in_changes_between_members_as_percent_of_their_mean_size": 7.4}, "CCSD(T) against ωB97M-V": {"on_each_member's_sign": {"agree": 9, "disagree": 0}, "on_each_pair's_order": {"agree": 32, "disagree": 0, "too_close_to_tell": 4}, "mean_difference": -0.0178, "mean_absolute_difference_as_percent_of_the_mean_size": 0.9, "mean_absolute_difference_in_changes_between_members_as_percent_of_their_mean_size": 4.7}}}]}